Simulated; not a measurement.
{"formula": "Ti3Pd2In2", "space_group": "R-3m", "property": "optical response and colour of a metal", "method": {"name": "r²SCAN", "program": "dft", "known_error": "In our tests on 21 metals, its reflectance near 633 nm missed the measured one by 4 percentage points in the median, but by 19 to 28 in copper, TiN and AuAl₂, and in an earlier test by 38 in VN."}, "notes": ["The spectrum is that of independent particles, without local fields or spin–orbit coupling. The free electrons' damping isn't calculated, but taken as 0.1 eV. The transitions between bands are smeared by 0.1 eV, and their lifetimes, which would smooth peaks and dips, are left out.", "A reflectance is a flat surface's at normal incidence, and the colour is that of its mirror reflection in daylight. They and ε are means over polarisations. The film is free-standing and has that mean ε, and the sunlight is AM1.5G. The sphere is far smaller than the wavelength, and a value for a range is a mean over photon energy.", "These are the figures of the magnetic order that is given, and can change much with that order. The plasma energy and colour can be far off if the moments are false.", "The lowest plasmon is taken as the first energy at which ε₁ rises through zero with an ε₂ under 2, or under 5 if that zero is sharp. The strongest peak of energy loss can lie far higher. Over 8 eV ε₁ often grazes zero, so the plasmon can be many eV wide, and another zero could have counted. Its energy hasn't been tested against measurement.", "The remaining notes are on the crystal's structure and ground state.", "r²SCAN can give a metal moments that are too large, or that the real one lacks, and can choose the wrong order."], "caution": "The crystal's structure or ground state is in some doubt; see the notes after the results.", "structure": {"cell": {"a": 4.61, "c": 19.97}, "sites": [["Ti", "3a", 0, 0, 0], ["Ti", "6c", 0, 0, 0.1447], ["Pd", "6c", 0, 0, 0.277], ["In", "6c", 0, 0, 0.4198]], "relaxed_in": "r²SCAN", "starting_structure": "a calculated one from the Alexandria database"}, "values": {"unscreened_plasma_energy_of_free_electrons_eV": 2.36, "least_unscreened_plasma_energy_over_polarisations_eV": 2.28, "polarisation_of_plasmon_and_onset": "none, as they are those of the mean ε", "lowest_plasmon_eV": 12.71, "interband_onset_eV": null, "reflectance_percent": {"450 nm": 48, "550 nm": 50, "633 nm": 53, "650 nm": 53}, "permittivity_at_633_nm": {"ε1": 2.4, "ε2": 21}, "interband_ε2": {"0.5 eV": 46, "0.75 eV": 37, "1 eV": 30, "1.25 eV": 27, "1.5 eV": 24, "2 eV": 20, "3 eV": 15, "5 eV": 10}, "colour_CIELAB": {"L*": 76, "a*": 2, "b*": 3, "C*": 4}, "sunlight_absorbed_by_an_opaque_piece_percent": 47, "daylight_through_a_10_nm_film_percent": 25, "width_of_hyperbolic_range_eV": 0.0, "absorption_of_a_small_sphere_in_water_um2_per_um3": {"400 to 700 nm": 14, "700 to 1350 nm": 4.9}, "mean_interband_ε2_from_800_to_2500_nm": 31}, "ground_state": {"method": "r²SCAN", "program": "dft", "energy_above_hull_meV_per_atom": 16, "magnetic_order": "ferromagnetic", "kind_of_order_is_decided_in_this_method": false}, "notes_on_the_results": {"notes": ["The free electrons' plasma energy is 2.36 eV (2.3 across c and 2.5 along c). The mean ε₁ first rises through zero at 0.28 eV, but with an ε₂ of 92 that is too damped to count as a plasmon. The lowest zero that is sharp, or has little loss, is the plasmon at 12.71 eV.", "The mean ε₂ of the transitions between bands is already over 1 at 0.3 eV, the lowest energy that is looked at, so no onset is given. A clear window, in which it stays under 1 just above the plasmon, is looked for only where the plasmon lies under 5 eV.", "At 633 nm, by axis, ε is 5.6 + 19i across c and −4.2 + 25i along c. Depending on the polarisation, it reflects 49% across c and 60% along c, a contrast of 11 points.", "The absorption of a small sphere of it in water has no strong, clear peak between 0.5 and 5 eV, but rises to 51 μm² per μm³ by 5 eV. The sphere's plasmon needs ε₁ near −3.5 and a small ε₂.", "From 3.18 eV to 3.82 eV, ε₁ is negative for one polarisation and positive for another, and that is the widest of several such stretches. But to count as hyperbolic it has to be larger in size than ε₂ in both, and no such range is 0.05 eV wide. Within that stretch it comes nearest at 3.44 eV, where ε is −0.93 + 12i across c and 1.6 + 13i along c.", "The remaining notes are on the crystal's structure and ground state.", "The magnetic order is undecided, since the lowest states are too close to rank with confidence."]}, "run_times": {"this_property": ["r²SCAN single point with independent-particle optics (7 atoms, 864 k-points, 114 bands, k·p interpolation between the k-points, spin-polarised): 2.3 min on 4 vCPUs (AMD EPYC)."]}}